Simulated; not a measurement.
{"formula": "Ca3BiTe4", "space_group": "I4/mmm", "property": "electric field gradients and quadrupole couplings", "method": {"name": "r²SCAN+rVV10", "program": "dft", "known_error": "In our tests on 74 crystals, 83 quadrupole couplings of various elements lay typically 10% from the measured ones, and within 25% four times in five, though small ones can be far off."}, "notes": ["The gradients are for atoms at rest. Vzz is the tensor's principal value of largest size. A coupling is the size of eQVzz/h, for the isotope's tabulated quadrupole moment Q (Stone, IAEA, INDC(NDS)-0833, 2021, and for Bi arXiv:2503.19488). A site's number counts its element's sites in the structure's order. The gradients are calculated with harder PAW data than usual, which can change the gradients at elements other than Bi by about a tenth.", "Spin–orbit coupling is left out, which can move the gradients at and beside Bi and Te. In our tests it moved some heavy elements' by next to nothing, and Bi's in Bi₂Se₃ by over half."], "values": {"sites": {"Ca1": {"Vzz_1e21_V_per_m2": 0.2, "asymmetry": 0.0, "isotope": "43Ca", "quadrupole_coupling_size_MHz": 0.193, "highest_NQR_line_MHz": 0.041}, "Ca2": {"Vzz_1e21_V_per_m2": -0.65, "asymmetry": 0.0, "isotope": "43Ca", "quadrupole_coupling_size_MHz": 0.641, "highest_NQR_line_MHz": 0.137}, "Bi": {"Vzz_1e21_V_per_m2": 96.9, "asymmetry": 0.0, "Vzz_axis": "along c (towards a neighbouring Te)", "isotope": "209Bi", "quadrupole_coupling_size_MHz": 989, "highest_NQR_line_MHz": 165}, "Te1": {"Vzz_1e21_V_per_m2": 31.7, "asymmetry": 0.03}, "Te2": {"Vzz_1e21_V_per_m2": 15.8, "asymmetry": 0.0}}}, "structure": {"cell": {"a": 6.434, "c": 12.635}, "sites": [["Ca", "2a", 0, 0, 0], ["Ca", "4d", 0, 0.5, 0.25], ["Bi", "2b", 0, 0, 0.5], ["Te", "4c", 0, 0.5, 0], ["Te", "4e", 0, 0, 0.251]], "relaxed_in": "r²SCAN+rVV10", "starting_structure": "a calculated one from the Alexandria database"}, "ground_state": {"method": "r²SCAN+rVV10", "program": "dft", "energy_above_hull_meV_per_atom": 84, "magnetic_order": "none"}, "notes_on_the_results": {"notes": ["By Löwdin's projections, Bi's p orbital along the axis of Vzz holds 0.70 electrons, and the two across it 1.07 each on average. These counts move charge from anions to cations, so they compare only between sites with like neighbours, and to about 0.03 electron. In our tests such counts followed large changes of a gradient, but not always those of about 10%.", "At Ca1, Ca2, Te1 and Te2, a coarser mesh of k-points may change the gradient by up to a quarter, or by 0.04 × 10²¹ V/m² where it is small."]}, "run_times": {"this_property": ["r²SCAN+rVV10 single point with electric field gradients, 2 runs (8 atoms, 800 eV cutoff): 36 s (800 k-points) and 68 s (1,600 k-points) on 16 vCPUs (Intel Xeon).", "r²SCAN+rVV10 single point (8 atoms, 392 k-points): 26 s on 4 vCPUs (Intel Xeon).", "Together these used 29 vCPU-minutes."]}}